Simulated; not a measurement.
{"material": "amorphous SiO₂/largely crystalline HfO₂ with an oxide layer of 50% Tm and 50% Zr", "family": "dipole layers between amorphous silica and largely crystalline hafnia", "design": {"dopant": "Tm", "codopant": "Zr", "share": 50}, "added_cations_1e14_per_cm2": {"Tm": 3.63, "Zr": 3.63}, "method": "Learned potentials made this structure. NEP89 quenched the two films, and PET-MAD relaxed them, and then, with every mass set to 25 u, melted the middle of the stack at 5000 K, held it at 3200 K for 4.5 ps, cooled it to 1400 K in 9 ps and then to 100 K, and relaxed it. r²SCAN in our DFT code at 500 eV (PAW, Γ point, dipole correction) then relaxed it for up to 12 steps, towards 0.12 eV/Å. Atoms tagged 0 stayed where the potentials put them, and those tagged 2 moved as one body. The undoped stacks' and crystalline oxides' values were calculated beforehand in our DFT code, with the same PAW files. A threshold shift is the vacuum step of a blank, which is the same stack with a layer of HfO₂, less this stack's. The learned potential is poor for open 4f shells, so it melted Lu in place of Tm, and only the DFT relaxation tells the two apart. There Tm is trivalent, with its 4f electrons held in the core, so their levels are left out of the gap.", "check_against_measurements": "This method missed its check: for six elements, differences between mean shifts were 0.32 V off, where 0.25 was allowed and predicting no change gives 0.44. That supports a large change's direction, and not its size. The other quantities are unchecked. No measured shift was compared for Tm. No measured shift was compared for Zr.", "limits": "There is no silicon channel, gate metal or fixed charge, and the layer was put at the interface by hand. The potentials have no explicit long-range electrostatics. PET-MAD's energies favour large dipoles more than r²SCAN's do, so it probably exaggerates differences between layers. The slab's free faces can set its gap. The melt's height is fixed by an assumed volume for each oxide, which the added thickness mostly repeats.", "note": "This is one small glass. Its step scatters from glass to glass by 0.6 to 1.2 V, depending on the layer, so only the mean of many is a prediction. A state's shares are as our DFT code divides it among the atoms, and another division would give other shares.", "caution": "Some of these results are doubtful; see the notes after them.", "zero_of_the_shifts": "The blank only adds HfO₂ to HfO₂, which should shift nothing, yet its vacuum step lies 0.26 ± 0.05 V from that of the stack with no layer, for an unknown cause. So the zero of these shifts is unsure by about that much, and those from the blank were mostly more negative than the measured ones. This layer's mean shift is negative from the blank and positive from the stack with no layer, so the calculation doesn't show which way it moves a threshold.", "threshold_shift_of_all_cells_V": {"mean": -0.135, "standard_error": 0.071, "cells": 128, "mean_from_the_stack_with_no_layer": 0.13}, "r2SCAN": {"vacuum_step_hafnia_less_silica_eV": -2.064, "slab_gap_eV": 3.904, "highest_filled_state_shares": {"O": 0.95, "Si": 0.03, "Hf": 0.0, "Tm": 0.02, "Zr": 0.0}, "lowest_empty_state_shares": {"O": 0.39, "Si": 0.0, "Hf": 0.59, "Tm": 0.0, "Zr": 0.01}, "threshold_shift_V": 0.505, "largest_force_left_eV_per_angstrom": 0.064, "dopants": {"Tm": {"effective_coordination_number": 4.97, "oxygen_bond_angstrom": 2.171, "share_of_its_oxygens_on_Si": 0.61, "share_of_its_oxygens_on_Hf": 0.28}, "Zr": {"effective_coordination_number": 4.48, "oxygen_bond_angstrom": 2.025, "share_of_its_oxygens_on_Si": 0.37, "share_of_its_oxygens_on_Hf": 0.58}}, "Si_O_Si_bridges": 38, "oxygens_on_one_Si": 20, "O_O_bonds": 0}, "structure_from_the_learned_potentials": {"cell_angstrom": [10.5, 10.5, 29.0], "elements": "O O Si O O O O Si Si O O Si O O O Si O O Si Si Si O O Si O O O Si O O Si Si O O O O O Si Si O O O Si Si O O Si O O Si O O O O O O O O O Si O Si Si O O O O Si Si O O Si O Hf O Hf O Hf Hf O O Hf Hf O O O O Hf O O O O O O O Hf O Hf O Hf O Hf O O Hf O O Hf O O O Hf O Hf O O O O O Hf O O O Hf O O O O Hf Hf O Hf Hf Hf O O O Hf O O O O O Hf O O Tm O Tm O Tm O O O O Zr Zr O O O Tm Zr Zr O O O", "tags": "0111010001010011100100100000110011000100101011101110101000011010111101111122111211212222112221121111121221112222222211111211121212211212222112221111111111111111111111", "positions_angstrom": [[2.293, 9.936, 7.157], [7.598, 0.354, 10.159], [1.544, 1.014, 16.764], [6.031, 7.126, 10.583], [10.026, 10.475, 7.362], [8.14, 7.811, 9.1], [7.614, 9.796, 6.054], [3.198, 8.731, 6.563], [0.568, 2.601, 8.63], [5.929, 2.547, 12.048], [9.346, 1.275, 5.266], [4.554, 1.852, 11.352], [1.461, 1.271, 8.638], [9.196, 4.045, 5.397], [7.186, 0.546, 13.377], [7.156, 6.611, 9.445], [1.022, 10.19, 17.698], [6.15, 9.936, 8.209], [1.002, 10.329, 8.057], [7.308, 2.051, 12.848], [3.392, 6.002, 7.439], [3.493, 7.612, 7.716], [8.128, 5.461, 10.161], [0.441, 7.893, 5.763], [5.853, 1.203, 6.248], [0.282, 7.858, 7.404], [1.754, 5.787, 7.506], [6.083, 5.442, 6.705], [10.188, 4.148, 11.348], [5.012, 0.541, 10.505], [0.398, 6.431, 8.215], [9.341, 2.633, 6.186], [5.151, 8.307, 13.135], [3.93, 2.95, 10.33], [2.081, 8.043, 5.491], [0.166, 2.857, 7.088], [4.703, 9.292, 6.081], [3.036, 4.144, 9.742], [6.062, 10.117, 6.593], [10.09, 9.16, 5.181], [2.696, 6.724, 13.067], [6.029, 2.026, 8.708], [4.6, 1.25, 16.306], [9.2, 10.286, 5.957], [0.63, 9.749, 9.693], [1.567, 3.708, 9.221], [0.852, 10.268, 11.334], [9.614, 5.577, 7.619], [10.066, 9.584, 12.058], [2.58, 5.18, 12.663], [9.747, 2.421, 9.536], [6.267, 6.156, 8.148], [1.316, 1.283, 15.234], [4.55, 5.86, 6.238], [3.555, 1.476, 12.524], [10.116, 6.56, 5.251], [7.469, 5.895, 5.931], [5.995, 3.833, 6.709], [8.076, 2.392, 7.166], [6.223, 0.56, 9.406], [9.874, 7.231, 20.02], [9.087, 5.544, 6.042], [9.936, 2.551, 11.142], [3.85, 4.76, 8.409], [2.15, 9.666, 12.09], [7.507, 8.445, 12.332], [9.695, 6.359, 15.242], [6.229, 7.425, 12.169], [6.465, 2.39, 7.191], [0.643, 1.448, 11.511], [0.225, 6.316, 9.792], [9.628, 5.613, 10.854], [8.236, 9.983, 18.226], [4.298, 6.322, 16.557], [4.681, 0.594, 21.809], [8.173, 1.856, 23.388], [7.3, 3.15, 14.041], [1.364, 1.002, 19.739], [1.058, 6.006, 19.605], [6.419, 3.007, 23.817], [5.844, 5.398, 15.498], [6.585, 8.728, 18.433], [9.919, 4.441, 22.286], [6.464, 4.65, 20.139], [4.68, 5.843, 21.804], [9.926, 0.565, 23.762], [1.17, 0.599, 21.805], [4.675, 7.103, 23.385], [6.414, 7.185, 19.733], [2.672, 5.418, 15.97], [9.929, 8.256, 23.815], [8.176, 8.572, 22.002], [4.678, 8.57, 21.997], [6.389, 2.008, 19.936], [6.494, 9.979, 20.182], [4.674, 1.856, 23.388], [10.008, 9.971, 20.142], [4.714, 5.873, 19.704], [1.161, 2.158, 17.857], [6.471, 3.397, 18.447], [0.59, 5.164, 17.865], [1.171, 1.856, 23.387], [10.025, 1.981, 19.773], [1.17, 3.323, 21.995], [1.172, 7.106, 23.382], [9.876, 4.674, 20.054], [3.075, 1.954, 19.863], [8.219, 0.919, 19.684], [6.43, 0.565, 23.76], [4.673, 3.317, 21.993], [2.922, 5.814, 23.747], [9.926, 9.693, 22.289], [8.169, 5.849, 21.805], [2.922, 4.436, 22.283], [8.171, 3.322, 21.997], [1.165, 5.847, 21.802], [5.243, 1.843, 17.699], [2.859, 5.113, 20.125], [3.834, 7.164, 18.443], [2.942, 8.943, 17.851], [8.016, 4.847, 17.981], [2.923, 8.254, 23.813], [5.999, 7.635, 16.847], [4.695, 0.784, 19.676], [3.156, 0.555, 16.902], [6.424, 5.814, 23.761], [4.246, 2.44, 15.288], [6.423, 8.255, 23.819], [6.451, 9.485, 14.241], [6.429, 9.689, 22.291], [8.181, 0.598, 21.806], [9.918, 3.43, 18.157], [8.2, 6.054, 19.656], [6.422, 4.44, 22.288], [6.405, 5.967, 12.861], [9.921, 3.007, 23.815], [2.923, 0.564, 23.755], [8.175, 7.103, 23.389], [2.922, 3.005, 23.813], [2.797, 9.904, 19.958], [10.129, 3.551, 16.158], [1.175, 8.573, 21.991], [9.92, 5.815, 23.757], [2.926, 9.689, 22.288], [5.424, 0.041, 15.603], [7.874, 8.385, 15.001], [7.729, 6.49, 16.175], [8.405, 7.465, 18.027], [2.565, 2.49, 13.98], [5.002, 4.846, 17.995], [8.651, 9.181, 10.53], [4.799, 9.714, 18.317], [2.665, 5.103, 11.029], [1.324, 7.762, 18.501], [3.852, 4.275, 13.177], [0.673, 5.093, 15.629], [5.758, 4.376, 13.804], [9.62, 6.626, 12.073], [0.93, 8.535, 14.443], [8.641, 2.175, 11.984], [9.56, 7.988, 13.616], [2.643, 8.549, 13.739], [9.98, 8.716, 18.61], [3.341, 8.202, 15.993], [8.156, 2.311, 18.106], [1.427, 4.431, 13.602]]}, "structure_after_r2SCAN": {"cell_angstrom": [10.5, 10.5, 29.0], "elements": "O O Si O O O O Si Si O O Si O O O Si O O Si Si Si O O Si O O O Si O O Si Si O O O O O Si Si O O O Si Si O O Si O O Si O O O O O O O O O Si O Si Si O O O O Si Si O O Si O Hf O Hf O Hf Hf O O Hf Hf O O O O Hf O O O O O O O Hf O Hf O Hf O Hf O O Hf O O Hf O O O Hf O Hf O O O O O Hf O O O Hf O O O O Hf Hf O Hf Hf Hf O O O Hf O O O O O Hf O O Tm O Tm O Tm O O O O Zr Zr O O O Tm Zr Zr O O O", "tags": "0111010001010011100100100000110011000100101011101110101000011010111101111122111211212222112221121111121221112222222211111211121212211212222112221111111111111111111111", "positions_angstrom": [[2.293, 9.936, 7.157], [7.672, 0.387, 10.093], [1.673, 1.366, 16.392], [6.058, 7.179, 10.554], [10.026, 10.475, 7.362], [8.141, 7.841, 9.02], [7.614, 9.796, 6.054], [3.198, 8.731, 6.563], [0.568, 2.601, 8.63], [6.034, 2.627, 11.863], [9.346, 1.275, 5.266], [4.657, 1.856, 11.292], [1.461, 1.271, 8.638], [9.196, 4.045, 5.397], [7.158, 0.551, 13.14], [7.165, 6.652, 9.416], [1.177, 10.562, 17.334], [6.15, 9.936, 8.209], [1.002, 10.329, 8.057], [7.336, 2.077, 12.746], [3.392, 6.002, 7.439], [3.493, 7.612, 7.716], [8.15, 5.528, 10.153], [0.441, 7.893, 5.763], [5.853, 1.203, 6.248], [0.282, 7.858, 7.404], [1.754, 5.787, 7.506], [6.083, 5.442, 6.705], [10.197, 4.256, 11.329], [5.064, 0.521, 10.472], [0.398, 6.431, 8.215], [9.341, 2.633, 6.186], [5.272, 8.334, 13.121], [3.846, 2.926, 10.367], [2.081, 8.043, 5.491], [0.166, 2.857, 7.088], [4.703, 9.292, 6.081], [3.035, 4.143, 9.693], [6.062, 10.117, 6.593], [10.09, 9.16, 5.181], [2.86, 6.976, 12.778], [6.029, 2.026, 8.708], [4.742, 1.634, 15.952], [9.2, 10.286, 5.957], [0.61, 9.788, 9.658], [1.558, 3.712, 9.212], [0.915, 10.451, 11.23], [9.614, 5.577, 7.619], [10.127, 9.844, 11.987], [2.724, 5.434, 12.43], [9.75, 2.45, 9.543], [6.267, 6.156, 8.148], [1.382, 1.541, 14.868], [4.55, 5.86, 6.238], [3.795, 1.424, 12.556], [10.116, 6.56, 5.251], [7.469, 5.895, 5.931], [5.995, 3.833, 6.709], [8.076, 2.392, 7.166], [6.272, 0.56, 9.382], [10.04, 7.643, 19.61], [9.087, 5.544, 6.042], [9.98, 2.666, 11.13], [3.85, 4.76, 8.409], [2.262, 9.86, 11.851], [7.605, 8.497, 12.265], [9.858, 6.637, 14.992], [6.346, 7.461, 12.129], [6.465, 2.39, 7.191], [0.78, 1.643, 11.472], [0.248, 6.379, 9.783], [9.638, 5.717, 10.839], [8.401, 10.379, 17.801], [4.475, 6.691, 16.183], [4.85, 1.036, 21.389], [8.342, 2.298, 22.968], [7.263, 3.115, 13.995], [1.517, 1.396, 19.328], [1.218, 6.402, 19.192], [6.588, 3.449, 23.397], [6.012, 5.579, 15.339], [6.744, 9.145, 17.975], [10.088, 4.884, 21.866], [6.647, 5.079, 19.738], [4.849, 6.286, 21.383], [10.095, 1.008, 23.342], [1.338, 1.042, 21.384], [4.844, 7.546, 22.965], [6.568, 7.606, 19.268], [2.87, 5.809, 15.599], [10.098, 8.699, 23.395], [8.345, 9.014, 21.582], [4.847, 9.013, 21.576], [6.542, 2.431, 19.547], [6.688, 10.394, 19.746], [4.843, 2.298, 22.968], [10.166, 10.376, 19.722], [4.878, 6.3, 19.306], [1.324, 2.537, 17.457], [6.618, 3.805, 18.056], [0.783, 5.503, 17.482], [1.34, 2.299, 22.967], [10.181, 2.382, 19.365], [1.339, 3.766, 21.575], [1.341, 7.549, 22.962], [10.034, 5.094, 19.657], [3.225, 2.356, 19.449], [8.37, 1.316, 19.257], [6.598, 1.008, 23.34], [4.842, 3.76, 21.573], [3.091, 6.256, 23.327], [10.095, 10.136, 21.868], [8.338, 6.292, 21.384], [3.09, 4.879, 21.863], [8.339, 3.765, 21.577], [1.333, 6.289, 21.382], [5.361, 2.272, 17.332], [3.021, 5.543, 19.726], [4.029, 7.585, 18.041], [3.106, 9.335, 17.459], [8.184, 5.235, 17.594], [3.092, 8.696, 23.393], [6.162, 8.103, 16.289], [4.849, 1.208, 19.264], [3.293, 0.945, 16.525], [6.593, 6.257, 23.341], [4.349, 2.823, 14.935], [6.592, 8.698, 23.398], [6.557, 9.563, 14.203], [6.598, 10.132, 21.871], [8.35, 1.041, 21.386], [10.068, 3.802, 17.755], [8.362, 6.466, 19.255], [6.591, 4.883, 21.867], [6.555, 6.005, 12.81], [10.09, 3.45, 23.395], [3.092, 1.007, 23.335], [8.344, 7.546, 22.969], [3.091, 3.448, 23.393], [2.959, 10.313, 19.571], [10.287, 3.878, 15.782], [1.344, 9.016, 21.571], [10.088, 6.258, 23.337], [3.095, 10.132, 21.868], [5.601, 0.415, 15.369], [8.193, 8.75, 14.878], [7.9, 6.748, 15.843], [8.545, 7.845, 17.639], [2.584, 2.702, 13.572], [5.118, 5.229, 17.662], [8.768, 9.216, 10.412], [4.952, 10.108, 17.949], [2.704, 5.264, 10.824], [1.494, 8.139, 18.101], [3.962, 4.47, 12.891], [0.862, 5.422, 15.286], [5.79, 4.408, 13.742], [9.678, 6.79, 12.002], [1.172, 8.74, 14.267], [8.743, 2.238, 12.017], [9.753, 8.273, 13.468], [2.857, 8.798, 13.477], [10.134, 9.101, 18.191], [3.548, 8.6, 15.633], [8.294, 2.701, 17.707], [1.547, 4.714, 13.345]]}, "notes_on_the_results": {"known_limit": "Where our DFT code holds a lanthanide's 4f shell in the core, it uses pslibrary's PAW files with an added f projector. That projector was set by agreement with VASP, so a repeat in VASP isn't wholly independent. "}, "run_times": ["melt and quench of 2 cells with the learned potential PET-MAD, 64 runs (166 atoms): 2,627 to 6,850 s each on 4 vCPUs (AMD EPYC, Intel Xeon).", "r²SCAN relaxation in our DFT code, 128 runs (166 atoms): 137 to 1,995 s each on 16 vCPUs (AMD EPYC, Intel Xeon).", "HSE06 single point in our DFT code, 4 runs (166 atoms): 693 to 1,357 s each on 16 vCPUs (AMD EPYC, Intel Xeon)."]}